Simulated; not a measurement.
{"pair": "He–Kr", "atomic_numbers": [2, 36], "series": ["Short-range repulsion between He and another atom", "Short-range repulsion between Kr and another atom"], "about": "The energy of two neutral atoms as they're pushed together, over that of the separate atoms in the same method. It sets how an ion scatters and slows in plasma etching, sputtering and implantation. Each value is that of the lowest electronic state found with the nuclei at rest. A real collision can be too fast to stay in that state, and can eject electrons, and in a solid the neighbours change the last few eV.", "method": "All-electron calculations in PySCF, spin-unrestricted, with scalar relativity (spin-free X2C), Gaussian nuclei, density fitting and no spin–orbit coupling. The basis is Dyall's uncontracted all-electron triple-zeta one, to which we added even-tempered diffuse functions, and d and f functions in its gaps. It has no counterpoise correction. Of the functionals, r²SCAN is the main one, and only ωB97M-V has a term for dispersion.", "search": "At each distance r²SCAN searched the spins and the numbers of filled σ, π, δ and φ orbitals, in the like double-zeta basis, with real orbitals and the symmetry C2v. It moved one electron at a time, tried the neighbouring distances' configurations and orbitals, and tried opposite spins on the two atoms. The other methods ranked up to twelve of its configurations within 2 eV of its lowest, in that basis. Its own lowest few and each of theirs were then run in the triple-zeta basis, where each method gives its lowest. They all start from r²SCAN's orbitals, so they can miss a state that it puts higher or lacks, as where Hartree–Fock would part the two spins further, or slide into another of the same symmetry. No solution's stability was tested, so one may be a saddle point, and too high. For each free atom, up to eight within 2 eV were run in every method. A d-block atom was also run from every high-spin filling of its s and d orbitals, and of their hybrids. Under about 100 eV, Hartree–Fock then made a like search of its own for the pair, and gives the lower of its two results. MP2 and CCSD(T) weren't run on that search's states.", "correlated_methods": "CCSD(T) is unrestricted MP2 in the triple-zeta basis, plus the difference between CCSD(T) and MP2 in the double-zeta one, without its highest empty orbitals. For the pair it's the lowest over the configurations that are lowest in r²SCAN, ωB97M-V or MP2. A run with an amplitude over 0.6 has broken down, and isn't counted, for the pair or for an atom. CCSD(T) also needs the same Hartree–Fock determinant in both bases. So under 100 eV it isn't given where a jump in the difference between their MP2 correlation energies suggests otherwise, as at about 0.2% of points. MP2 and CCSD(T) correlate the outer 36 of the 38 electrons, and are given only at distances where a gap still lies between those and the rest. In MP2 tests of four heavy pairs that freeze shallow shells, that raised the repulsion by up to 4% at 20 to 110 eV, and by up to 16% at a few eV.", "formulas": "ZBL, Kr–C and Molière aren't calculations of this pair. They're the general screened Coulomb formulas that simulators of sputtering and implantation use, with the last two on Firsov's screening length, as in SDTrimSP's manual (Mutzke et al., report IPP 2019-02).", "numerical_checks": "A sample of 89 pairs was searched again, about twice as widely. Atoms with open d shells are the hardest to search, and there is one such atom in 39 of those pairs, and two in 14. Of the sample's 1845 distances, the second search was over 0.05 eV lower at 5 (at worst by 0.08 eV, for Mg–La at 2.2 Å, or 4% of its energy of 2.11 eV), and the first at 4 (at worst by 0.12 eV, for Br–Zr at 2 Å, or 7.1% of its energy of -1.67 eV). At 24 test geometries of 12 pairs, a much finer grid, exact integrals on the same density, and dropping fewer nearly dependent functions each moved r²SCAN's repulsion by at most 0.004 eV, and at most 0.7%.", "lab_check": "Pairs of noble gases missed our check against 26 curves of 14 pairs, which were fitted to the scattering of fast beams between 1954 and 1974, and mostly come from one review (Leonas, Sov. Phys. Usp. 15, 266 (1973)). At the middles of those curves, from 0.4 to 78 eV, r²SCAN's closest approach is off by a mean 5.4% (the mark was 5%, the signed mean is +3.7% and the worst 13%), CCSD(T)'s by 5.4% and the ZBL formula's by 9.7%. In its changes between pairs, of a mean 0.61 Å, r²SCAN is off by 21% (the mark was a third), with the right sign in 219 of the 222 over 0.1 Å.", "doubts": ["Some of these results are doubtful; see the notes after them."], "free_atoms_in_r²SCAN": {"He": {"spin": 0, "highest_filled_level_eV": -16.54}, "Kr": {"spin": 0, "highest_filled_level_eV": -9.65}}, "energies_eV": [{"distance_Å": 0.07, "r²SCAN": 8678.7, "LDA": 8677.3, "PBE0": 8677.9, "ωB97M-V": 8678.3, "Hartree–Fock": 8678.7, "MP2": 8677.5, "CCSD(T)": 8677.5, "ZBL": 8908.2, "Kr–C": 8972.3, "Molière": 8540.4}, {"distance_Å": 0.1, "r²SCAN": 5088.2, "LDA": 5086.2, "PBE0": 5087.4, "ωB97M-V": 5087.8, "Hartree–Fock": 5088.4, "MP2": 5087.3, "CCSD(T)": 5087.1, "ZBL": 5228.3, "Kr–C": 5242.5, "Molière": 5005.7}, {"distance_Å": 0.125, "r²SCAN": 3543.2, "LDA": 3541.0, "PBE0": 3542.4, "ωB97M-V": 3542.8, "Hartree–Fock": 3543.4, "MP2": 3542.4, "CCSD(T)": 3542.1, "ZBL": 3651.7, "Kr–C": 3651.6, "Molière": 3493.5}, {"distance_Å": 0.15, "r²SCAN": 2574.1, "LDA": 2572.1, "PBE0": 2573.3, "ωB97M-V": 2573.7, "Hartree–Fock": 2574.2, "MP2": 2573.1, "CCSD(T)": 2573.0, "ZBL": 2676.5, "Kr–C": 2673.7, "Molière": 2561.6}, {"distance_Å": 0.2, "r²SCAN": 1477.8, "LDA": 1476.3, "PBE0": 1477.2, "ωB97M-V": 1477.4, "Hartree–Fock": 1477.6, "MP2": 1476.7, "CCSD(T)": 1476.6, "ZBL": 1578.0, "Kr–C": 1581.4, "Molière": 1521.5}, {"distance_Å": 0.25, "r²SCAN": 928.6, "LDA": 927.1, "PBE0": 928.1, "ωB97M-V": 928.2, "Hartree–Fock": 928.5, "MP2": 927.6, "CCSD(T)": 927.5, "ZBL": 1008.3, "Kr–C": 1018.7, "Molière": 989.6}, {"distance_Å": 0.3, "r²SCAN": 629.1, "LDA": 627.3, "PBE0": 628.6, "ωB97M-V": 628.8, "Hartree–Fock": 629.4, "MP2": 628.2, "CCSD(T)": 628.2, "ZBL": 679.6, "Kr–C": 693.6, "Molière": 685.0}, {"distance_Å": 0.35, "r²SCAN": 451.4, "LDA": 449.3, "PBE0": 451.0, "ωB97M-V": 451.3, "Hartree–Fock": 452.2, "MP2": 450.7, "CCSD(T)": 450.8, "ZBL": 476.2, "Kr–C": 491.0, "Molière": 496.1}, {"distance_Å": 0.4, "r²SCAN": 336.0, "LDA": 333.8, "PBE0": 335.7, "ωB97M-V": 335.9, "Hartree–Fock": 337.4, "MP2": 335.5, "CCSD(T)": 335.7, "ZBL": 343.9, "Kr–C": 357.8, "Molière": 371.5}, {"distance_Å": 0.45, "r²SCAN": 254.7, "LDA": 252.5, "PBE0": 254.4, "ωB97M-V": 254.7, "Hartree–Fock": 256.4, "MP2": 254.4, "CCSD(T)": 254.6, "ZBL": 254.6, "Kr–C": 266.8, "Molière": 285.4}, {"distance_Å": 0.5, "r²SCAN": 194.7, "LDA": 192.8, "PBE0": 194.5, "ωB97M-V": 194.7, "Hartree–Fock": 196.3, "MP2": 194.5, "CCSD(T)": 194.7, "ZBL": 192.3, "Kr–C": 202.6, "Molière": 223.6}, {"distance_Å": 0.6, "r²SCAN": 116.6, "LDA": 115.1, "PBE0": 116.4, "ωB97M-V": 116.5, "Hartree–Fock": 117.7, "MP2": 116.3, "CCSD(T)": 116.4, "ZBL": 115.1, "Kr–C": 122.1, "Molière": 143.1}, {"distance_Å": 0.7, "r²SCAN": 73.15, "LDA": 71.88, "PBE0": 72.96, "ωB97M-V": 73.01, "Hartree–Fock": 73.91, "MP2": 72.95, "CCSD(T)": 72.95, "ZBL": 72.51, "Kr–C": 77.14, "Molière": 95.18}, {"distance_Å": 0.8, "r²SCAN": 48.85, "LDA": 47.72, "PBE0": 48.66, "ωB97M-V": 48.72, "Hartree–Fock": 49.35, "MP2": 48.97, "CCSD(T)": 48.77, "ZBL": 47.43, "Kr–C": 50.54, "Molière": 64.97}, {"distance_Å": 0.9, "r²SCAN": 34.7, "LDA": 33.71, "PBE0": 34.52, "ωB97M-V": 34.62, "Hartree–Fock": 35.19, "MP2": 34.98, "CCSD(T)": 34.79, "ZBL": 31.95, "Kr–C": 34.09, "Molière": 45.17}, {"distance_Å": 1.0, "r²SCAN": 25.53, "LDA": 24.56, "PBE0": 25.32, "ωB97M-V": 25.46, "Hartree–Fock": 26.24, "MP2": 25.66, "CCSD(T)": 25.62, "ZBL": 22.03, "Kr–C": 23.54, "Molière": 31.83}, {"distance_Å": 1.1, "r²SCAN": 18.81, "LDA": 17.88, "PBE0": 18.62, "ωB97M-V": 18.8, "Hartree–Fock": 19.59, "MP2": 18.95, "CCSD(T)": 18.94, "ZBL": 15.48, "Kr–C": 16.56, "Molière": 22.67}, {"distance_Å": 1.2, "r²SCAN": 13.89, "LDA": 13.05, "PBE0": 13.72, "ωB97M-V": 13.88, "Hartree–Fock": 14.62, "MP2": 13.99, "CCSD(T)": 13.99, "ZBL": 11.06, "Kr–C": 11.84, "Molière": 16.29}, {"distance_Å": 1.3, "r²SCAN": 10.23, "LDA": 9.481, "PBE0": 10.07, "ωB97M-V": 10.2, "Hartree–Fock": 10.85, "MP2": 10.27, "CCSD(T)": 10.29, "ZBL": 8.011, "Kr–C": 8.565, "Molière": 11.78}, {"distance_Å": 1.4, "r²SCAN": 7.487, "LDA": 6.832, "PBE0": 7.336, "ωB97M-V": 7.447, "Hartree–Fock": 7.984, "MP2": 7.477, "CCSD(T)": 7.502, "ZBL": 5.876, "Kr–C": 6.261, "Molière": 8.576}, {"distance_Å": 1.5, "r²SCAN": 5.438, "LDA": 4.877, "PBE0": 5.306, "ωB97M-V": 5.392, "Hartree–Fock": 5.833, "MP2": 5.401, "CCSD(T)": 5.426, "ZBL": 4.359, "Kr–C": 4.616, "Molière": 6.275}, {"distance_Å": 1.6, "r²SCAN": 3.922, "LDA": 3.445, "PBE0": 3.811, "ωB97M-V": 3.876, "Hartree–Fock": 4.231, "MP2": 3.872, "CCSD(T)": 3.893, "ZBL": 3.268, "Kr–C": 3.427, "Molière": 4.611}, {"distance_Å": 1.8, "r²SCAN": 2.003, "LDA": 1.662, "PBE0": 1.927, "ωB97M-V": 1.96, "Hartree–Fock": 2.189, "MP2": 1.948, "CCSD(T)": 1.962, "ZBL": 1.89, "Kr–C": 1.92, "Molière": 2.519}, {"distance_Å": 2.0, "r²SCAN": 1.002, "LDA": 0.76, "PBE0": 0.95, "ωB97M-V": 0.964, "Hartree–Fock": 1.112, "MP2": 0.954, "CCSD(T)": 0.962, "ZBL": 1.131, "Kr–C": 1.094, "Molière": 1.393}, {"distance_Å": 2.2, "r²SCAN": 0.492, "LDA": 0.322, "PBE0": 0.457, "ωB97M-V": 0.46, "Hartree–Fock": 0.557, "MP2": 0.453, "CCSD(T)": 0.458, "ZBL": 0.697, "Kr–C": 0.632, "Molière": 0.778}, {"distance_Å": 2.4, "r²SCAN": 0.237, "LDA": 0.119, "PBE0": 0.214, "ωB97M-V": 0.212, "Hartree–Fock": 0.276, "MP2": 0.207, "CCSD(T)": 0.209, "ZBL": 0.441, "Kr–C": 0.368, "Molière": 0.438}, {"distance_Å": 2.6, "r²SCAN": 0.113, "LDA": 0.031, "PBE0": 0.096, "ωB97M-V": 0.093, "Hartree–Fock": 0.135, "MP2": 0.089, "CCSD(T)": 0.09, "ZBL": 0.285, "Kr–C": 0.216, "Molière": 0.249}, {"distance_Å": 2.8, "r²SCAN": 0.053, "LDA": -0.003, "PBE0": 0.04, "ωB97M-V": 0.038, "Hartree–Fock": 0.066, "MP2": 0.035, "CCSD(T)": 0.035, "ZBL": 0.188, "Kr–C": 0.128, "Molière": 0.142}, {"distance_Å": 3.0, "r²SCAN": 0.025, "LDA": -0.013, "PBE0": 0.015, "ωB97M-V": 0.014, "Hartree–Fock": 0.032, "MP2": 0.011, "CCSD(T)": 0.01, "ZBL": 0.126, "Kr–C": 0.076, "Molière": 0.081}], "closest_approach": {"about": "The turning point of a head-on collision with that energy in the centre-of-mass frame, by interpolating each method's energies.", "values": [{"energy_eV": 1, "distance_Å": {"r²SCAN": 2.001, "LDA": 1.932, "PBE0": 1.986, "ωB97M-V": 1.99, "Hartree–Fock": 2.031, "MP2": 1.987, "CCSD(T)": 1.989, "ZBL": 2.05, "Kr–C": 2.033, "Molière": 2.113}, "formulas'_errors_in_%_of_r²SCAN's_distance": {"ZBL": 2.5, "Kr–C": 1.6, "Molière": 5.6}, "of_the_methods_but_Hartree–Fock": {"spread_in_%_of_r²SCAN's_distance": 3.4, "against_ZBL": "all stop the atoms closer together"}}, {"energy_eV": 3, "distance_Å": {"r²SCAN": 1.68, "LDA": 1.639, "PBE0": 1.671, "ωB97M-V": 1.676, "Hartree–Fock": 1.705, "MP2": 1.675, "CCSD(T)": 1.677, "ZBL": 1.63, "Kr–C": 1.645, "Molière": 1.742}, "formulas'_errors_in_%_of_r²SCAN's_distance": {"ZBL": -3.0, "Kr–C": -2.1, "Molière": 3.7}, "of_the_methods_but_Hartree–Fock": {"spread_in_%_of_r²SCAN's_distance": 2.5, "against_ZBL": "all stop the atoms farther apart"}}, {"energy_eV": 10, "distance_Å": {"r²SCAN": 1.307, "LDA": 1.283, "PBE0": 1.302, "ωB97M-V": 1.306, "Hartree–Fock": 1.327, "MP2": 1.308, "CCSD(T)": 1.309, "ZBL": 1.231, "Kr–C": 1.252, "Molière": 1.351}, "formulas'_errors_in_%_of_r²SCAN's_distance": {"ZBL": -5.9, "Kr–C": -4.3, "Molière": 3.4}, "of_the_methods_but_Hartree–Fock": {"spread_in_%_of_r²SCAN's_distance": 2.0, "against_ZBL": "all stop the atoms farther apart"}}, {"energy_eV": 30, "distance_Å": {"r²SCAN": 0.947, "LDA": 0.936, "PBE0": 0.945, "ωB97M-V": 0.946, "Hartree–Fock": 0.954, "MP2": 0.949, "CCSD(T)": 0.948, "ZBL": 0.917, "Kr–C": 0.934, "Molière": 1.017}, "formulas'_errors_in_%_of_r²SCAN's_distance": {"ZBL": -3.2, "Kr–C": -1.4, "Molière": 7.4}, "of_the_methods_but_Hartree–Fock": {"spread_in_%_of_r²SCAN's_distance": 1.3, "against_ZBL": "all stop the atoms farther apart"}}, {"energy_eV": 100, "distance_Å": {"r²SCAN": 0.632, "LDA": 0.629, "PBE0": 0.631, "ωB97M-V": 0.631, "Hartree–Fock": 0.634, "MP2": 0.631, "CCSD(T)": 0.631, "ZBL": 0.629, "Kr–C": 0.642, "Molière": 0.687}, "formulas'_errors_in_%_of_r²SCAN's_distance": {"ZBL": -0.4, "Kr–C": 1.7, "Molière": 8.8}, "of_the_methods_but_Hartree–Fock": {"spread_in_%_of_r²SCAN's_distance": 0.5, "against_ZBL": "they disagree on the sign"}}, {"energy_eV": 300, "distance_Å": {"r²SCAN": 0.4201, "LDA": 0.4188, "PBE0": 0.42, "ωB97M-V": 0.4201, "Hartree–Fock": 0.4211, "MP2": 0.4199, "CCSD(T)": 0.42, "ZBL": 0.4223, "Kr–C": 0.4296, "Molière": 0.4402}, "formulas'_errors_in_%_of_r²SCAN's_distance": {"ZBL": 0.5, "Kr–C": 2.2, "Molière": 4.8}, "of_the_methods_but_Hartree–Fock": {"spread_in_%_of_r²SCAN's_distance": 0.3, "against_ZBL": "all stop the atoms closer together"}}, {"energy_eV": 1000, "distance_Å": {"r²SCAN": 0.2414, "LDA": 0.2412, "PBE0": 0.2413, "ωB97M-V": 0.2413, "Hartree–Fock": 0.2414, "MP2": 0.2413, "CCSD(T)": 0.2413, "ZBL": 0.251, "Kr–C": 0.2523, "Molière": 0.2487}, "formulas'_errors_in_%_of_r²SCAN's_distance": {"ZBL": 4.0, "Kr–C": 4.5, "Molière": 3.0}, "of_the_methods_but_Hartree–Fock": {"spread_in_%_of_r²SCAN's_distance": 0.1, "against_ZBL": "all stop the atoms closer together"}}, {"energy_eV": 3000, "distance_Å": {"r²SCAN": 0.1377, "LDA": 0.1377, "PBE0": 0.1377, "ωB97M-V": 0.1377, "Hartree–Fock": 0.1377, "MP2": 0.1377, "CCSD(T)": 0.1377, "ZBL": 0.1404, "Kr–C": 0.1404, "Molière": 0.1369}, "formulas'_errors_in_%_of_r²SCAN's_distance": {"ZBL": 2.0, "Kr–C": 1.9, "Molière": -0.6}, "of_the_methods_but_Hartree–Fock": {"spread_in_%_of_r²SCAN's_distance": 0.0, "against_ZBL": "all stop the atoms closer together"}}]}, "momentum_transfer_cross_section": {"about": "The classical scattering integral of 1 − cos θ over the impact area, at that energy in the centre-of-mass frame, by our own quadrature. A calculated curve counts only where it's positive, so the pair's attraction is left out. The nuclear stopping is the energy that the moving atom loses to one at rest, integrated over the impact area, and so is that area times half its loss in a head-on collision. It's for the elements' mean masses, and leaves out electronic stopping.", "values": [{"energy_eV": 100, "area_Å²": {"r²SCAN": 1.64, "LDA": 1.62, "PBE0": 1.64, "ωB97M-V": 1.64, "Hartree–Fock": 1.65, "MP2": 1.64, "CCSD(T)": 1.64, "ZBL": 1.6, "Kr–C": 1.67, "Molière": 1.96}, "formulas'_errors_in_%_of_r²SCAN's_area": {"ZBL": -2.2, "Kr–C": 1.8, "Molière": 19.4}, "nuclear_stopping": {"He on Kr": {"energy_in_the_laboratory_eV": 105, "eV_Å²": {"r²SCAN": 15.0, "ZBL": 14.6}}, "Kr on He": {"energy_in_the_laboratory_eV": 2194, "eV_Å²": {"r²SCAN": 313.0, "ZBL": 306.0}}}}, {"energy_eV": 300, "area_Å²": {"r²SCAN": 0.764, "LDA": 0.759, "PBE0": 0.764, "ωB97M-V": 0.764, "Hartree–Fock": 0.769, "MP2": 0.764, "CCSD(T)": 0.764, "ZBL": 0.76, "Kr–C": 0.791, "Molière": 0.871}, "formulas'_errors_in_%_of_r²SCAN's_area": {"ZBL": -0.5, "Kr–C": 3.4, "Molière": 13.9}, "nuclear_stopping": {"He on Kr": {"energy_in_the_laboratory_eV": 314, "eV_Å²": {"r²SCAN": 20.9, "ZBL": 20.8}}, "Kr on He": {"energy_in_the_laboratory_eV": 6581, "eV_Å²": {"r²SCAN": 438.0, "ZBL": 435.0}}}}, {"energy_eV": 1000, "area_Å²": {"r²SCAN": 0.277, "LDA": 0.276, "PBE0": 0.276, "ωB97M-V": 0.277, "Hartree–Fock": 0.277, "MP2": 0.276, "CCSD(T)": 0.276, "ZBL": 0.292, "Kr–C": 0.299, "Molière": 0.301}, "formulas'_errors_in_%_of_r²SCAN's_area": {"ZBL": 5.6, "Kr–C": 8.0, "Molière": 8.9}, "nuclear_stopping": {"He on Kr": {"energy_in_the_laboratory_eV": 1048, "eV_Å²": {"r²SCAN": 25.2, "ZBL": 26.6}}, "Kr on He": {"energy_in_the_laboratory_eV": 21936, "eV_Å²": {"r²SCAN": 528.0, "ZBL": 557.0}}}}, {"energy_eV": 3000, "area_Å²": {"r²SCAN": 0.0969, "LDA": 0.0968, "PBE0": 0.0969, "ωB97M-V": 0.0969, "Hartree–Fock": 0.0969, "MP2": 0.0969, "CCSD(T)": 0.0969, "ZBL": 0.103, "Kr–C": 0.103, "Molière": 0.0997}, "formulas'_errors_in_%_of_r²SCAN's_area": {"ZBL": 6.1, "Kr–C": 6.6, "Molière": 2.9}, "nuclear_stopping": {"He on Kr": {"energy_in_the_laboratory_eV": 3143, "eV_Å²": {"r²SCAN": 26.5, "ZBL": 28.1}}, "Kr on He": {"energy_in_the_laboratory_eV": 65808, "eV_Å²": {"r²SCAN": 555.0, "ZBL": 589.0}}}}]}, "electronic_states": {"about": "In r²SCAN. The screening is the energy as a share of the bare nuclei's repulsion. The spin is the excess of electrons with one spin over those with the other, or 2S. Where S² is well over S(S + 1), the determinant mixes several spin states, and its spin needn't be the true ground state's. Other methods' spins are given where their lowest configuration's differs. A dipole is positive if the second atom's end is. The next configuration's energy is over the lowest's, and is given only where one that was run lies within 1 eV. It has to differ in its numbers of σ, π, δ or φ electrons, or of doubly filled orbitals.", "values": [{"distance_Å": 0.07, "screening": 0.586, "electrons": "18 σ, 16 π, 4 δ", "spin": 0, "S²": 0.01, "highest_filled_level_eV": -3.48, "dipole_D": 1.02, "next_configuration_eV": 0.72, "starts_tried": 11}, {"distance_Å": 0.1, "screening": 0.491, "electrons": "18 σ, 16 π, 4 δ", "spin": 0, "S²": 0.51, "highest_filled_level_eV": -3.28, "dipole_D": 0.49, "next_configuration_eV": 0.31, "starts_tried": 12}, {"distance_Å": 0.125, "screening": 0.427, "electrons": "18 σ, 16 π, 4 δ", "spin": 0, "S²": 0.26, "highest_filled_level_eV": -3.16, "dipole_D": 1.67, "next_configuration_eV": 0.16, "starts_tried": 12}, {"distance_Å": 0.15, "screening": 0.372, "electrons": "18 σ, 16 π, 4 δ", "spin": 0, "S²": 0.0, "highest_filled_level_eV": -3.09, "dipole_D": 2.9, "next_configuration_eV": 0.23, "starts_tried": 12}, {"distance_Å": 0.2, "screening": 0.285, "electrons": "18 σ, 16 π, 4 δ", "spin": 0, "S²": 0.0, "highest_filled_level_eV": -3.13, "dipole_D": 3.24, "next_configuration_eV": 0.41, "starts_tried": 12}, {"distance_Å": 0.25, "screening": 0.224, "electrons": "18 σ, 16 π, 4 δ", "spin": 0, "S²": 0.0, "highest_filled_level_eV": -3.21, "dipole_D": 3.15, "next_configuration_eV": 0.53, "starts_tried": 12}, {"distance_Å": 0.3, "screening": 0.182, "electrons": "18 σ, 16 π, 4 δ", "spin": 0, "S²": 0.0, "highest_filled_level_eV": -3.25, "dipole_D": 3.21, "next_configuration_eV": 0.61, "starts_tried": 12}, {"distance_Å": 0.35, "screening": 0.152, "electrons": "18 σ, 16 π, 4 δ", "spin": 0, "S²": 0.0, "highest_filled_level_eV": -3.21, "dipole_D": 3.73, "next_configuration_eV": 0.67, "starts_tried": 12}, {"distance_Å": 0.4, "screening": 0.13, "electrons": "18 σ, 16 π, 4 δ", "spin": 0, "S²": 0.0, "highest_filled_level_eV": -3.13, "dipole_D": 4.49, "next_configuration_eV": 0.76, "starts_tried": 12}, {"distance_Å": 0.45, "screening": 0.111, "electrons": "18 σ, 16 π, 4 δ", "spin": 0, "S²": 0.0, "highest_filled_level_eV": -3.09, "dipole_D": 4.79, "next_configuration_eV": 0.93, "starts_tried": 8}, {"distance_Å": 0.5, "screening": 0.0939, "electrons": "18 σ, 16 π, 4 δ", "spin": 0, "S²": 0.0, "highest_filled_level_eV": -3.13, "dipole_D": 4.53, "starts_tried": 8}, {"distance_Å": 0.6, "screening": 0.0675, "electrons": "18 σ, 16 π, 4 δ", "spin": 0, "S²": 0.0, "highest_filled_level_eV": -3.24, "dipole_D": 3.58, "starts_tried": 8}, {"distance_Å": 0.7, "screening": 0.0494, "electrons": "18 σ, 16 π, 4 δ", "spin": 0, "S²": 0.0, "highest_filled_level_eV": -3.22, "dipole_D": 2.59, "starts_tried": 8}, {"distance_Å": 0.8, "screening": 0.0377, "electrons": "18 σ, 16 π, 4 δ", "spin": 0, "S²": 0.14, "highest_filled_level_eV": -3.07, "dipole_D": 1.25, "next_configuration_eV": 0.65, "starts_tried": 8}, {"distance_Å": 0.9, "screening": 0.0301, "electrons": "18 σ, 16 π, 4 δ", "spin": 0, "S²": 0.3, "highest_filled_level_eV": -2.77, "dipole_D": -0.55, "next_configuration_eV": 0.47, "starts_tried": 8}, {"distance_Å": 1.0, "screening": 0.0246, "electrons": "18 σ, 16 π, 4 δ", "spin": 0, "S²": 0.0, "highest_filled_level_eV": -2.1, "dipole_D": -3.68, "starts_tried": 8}, {"distance_Å": 1.1, "screening": 0.02, "electrons": "18 σ, 16 π, 4 δ", "spin": 0, "S²": 0.0, "highest_filled_level_eV": -2.89, "dipole_D": -2.69, "starts_tried": 8}, {"distance_Å": 1.2, "screening": 0.0161, "electrons": "18 σ, 16 π, 4 δ", "spin": 0, "S²": 0.0, "highest_filled_level_eV": -3.8, "dipole_D": -2.04, "starts_tried": 5}, {"distance_Å": 1.3, "screening": 0.0128, "electrons": "18 σ, 16 π, 4 δ", "spin": 0, "S²": 0.0, "highest_filled_level_eV": -4.74, "dipole_D": -1.59, "starts_tried": 5}, {"distance_Å": 1.4, "screening": 0.0101, "electrons": "18 σ, 16 π, 4 δ", "spin": 0, "S²": 0.0, "highest_filled_level_eV": -5.64, "dipole_D": -1.27, "starts_tried": 5}, {"distance_Å": 1.5, "screening": 0.00787, "electrons": "18 σ, 16 π, 4 δ", "spin": 0, "S²": 0.0, "highest_filled_level_eV": -6.45, "dipole_D": -1.02, "starts_tried": 5}, {"distance_Å": 1.6, "screening": 0.00605, "electrons": "18 σ, 16 π, 4 δ", "spin": 0, "S²": 0.0, "highest_filled_level_eV": -7.15, "dipole_D": -0.83, "starts_tried": 5}, {"distance_Å": 1.8, "screening": 0.00348, "electrons": "18 σ, 16 π, 4 δ", "spin": 0, "S²": 0.0, "highest_filled_level_eV": -8.19, "dipole_D": -0.56, "starts_tried": 5}, {"distance_Å": 2.0, "screening": 0.00193, "electrons": "18 σ, 16 π, 4 δ", "spin": 0, "S²": 0.0, "highest_filled_level_eV": -8.82, "dipole_D": -0.38, "starts_tried": 5}, {"distance_Å": 2.2, "screening": 0.00104, "electrons": "18 σ, 16 π, 4 δ", "spin": 0, "S²": 0.0, "highest_filled_level_eV": -9.2, "dipole_D": -0.25, "starts_tried": 5}, {"distance_Å": 2.4, "screening": 0.00055, "electrons": "18 σ, 16 π, 4 δ", "spin": 0, "S²": 0.0, "highest_filled_level_eV": -9.4, "dipole_D": -0.16, "starts_tried": 5}, {"distance_Å": 2.6, "screening": 0.000284, "electrons": "18 σ, 16 π, 4 δ", "spin": 0, "S²": 0.0, "highest_filled_level_eV": -9.52, "dipole_D": -0.1, "starts_tried": 5}, {"distance_Å": 2.8, "screening": 0.000144, "electrons": "18 σ, 16 π, 4 δ", "spin": 0, "S²": 0.0, "highest_filled_level_eV": -9.58, "dipole_D": -0.06, "starts_tried": 5}, {"distance_Å": 3.0, "screening": 7.3e-05, "electrons": "18 σ, 16 π, 4 δ", "spin": 0, "S²": 0.0, "highest_filled_level_eV": -9.61, "dipole_D": -0.04, "starts_tried": 4}]}, "convergence_with_the_basis": [{"distance_Å": 0.15, "r²SCAN_eV": {"double_zeta": 2578.2, "triple_zeta": 2574.1, "quadruple_zeta": 2573.3}, "triple_over_quadruple_in_%": 0.0}, {"distance_Å": 0.4, "r²SCAN_eV": {"double_zeta": 337.5, "triple_zeta": 336.0, "quadruple_zeta": 335.5}, "triple_over_quadruple_in_%": 0.2}, {"distance_Å": 0.9, "r²SCAN_eV": {"double_zeta": 34.95, "triple_zeta": 34.7, "quadruple_zeta": 34.65}, "triple_over_quadruple_in_%": 0.1}, {"distance_Å": 1.6, "r²SCAN_eV": {"double_zeta": 3.921, "triple_zeta": 3.922, "quadruple_zeta": 3.918}, "triple_over_quadruple_in_%": 0.1}], "against_VASP": {"about": "How close VASP's PAW files can come. These are other runs than those above: r²SCAN without spin and with Fermi smearing of 0.3 eV, for the pair and its atoms, so that both codes treat spin and occupations alike. The values are free energies. VASP had its PBE-made files, a cubic box of 11 Å and the stated cutoff. Its error is against PySCF with all electrons, and includes those of its frozen cores, its overlapping spheres, its cutoff and its box, and that of PySCF's basis. The box's reached 3.5% in tests with Cs, at 3 eV. VASP's error is given as a percentage only where the all-electron repulsion is over 3 eV. A null is a run that didn't converge or finish, as VASP's may not where its spheres overlap far.", "values": [{"distance_Å": 0.45, "all_electrons_eV": 254.6, "VASP_eV": {"He and Kr at 400 eV": 211.7, "He_GW and Kr_GW at 900 eV": 213.3}, "error_in_%": {"He and Kr at 400 eV": -16.9, "He_GW and Kr_GW at 900 eV": -16.2}}, {"distance_Å": 0.5, "all_electrons_eV": 194.7, "VASP_eV": {"He and Kr at 400 eV": 167.0, "He_GW and Kr_GW at 900 eV": 165.9}, "error_in_%": {"He and Kr at 400 eV": -14.2, "He_GW and Kr_GW at 900 eV": -14.8}}, {"distance_Å": 0.6, "all_electrons_eV": 116.5, "VASP_eV": {"He and Kr at 400 eV": 106.5, "He_GW and Kr_GW at 900 eV": 101.4}, "error_in_%": {"He and Kr at 400 eV": -8.7, "He_GW and Kr_GW at 900 eV": -13.0}}, {"distance_Å": 0.7, "all_electrons_eV": 73.11, "VASP_eV": {"He and Kr at 400 eV": 70.72, "He_GW and Kr_GW at 900 eV": 64.33}, "error_in_%": {"He and Kr at 400 eV": -3.3, "He_GW and Kr_GW at 900 eV": -12.0}}, {"distance_Å": 0.8, "all_electrons_eV": 48.78, "VASP_eV": {"He and Kr at 400 eV": 49.36, "He_GW and Kr_GW at 900 eV": 43.5}, "error_in_%": {"He and Kr at 400 eV": 1.2, "He_GW and Kr_GW at 900 eV": -10.8}}, {"distance_Å": 0.9, "all_electrons_eV": 34.59, "VASP_eV": {"He and Kr at 400 eV": 35.99, "He_GW and Kr_GW at 900 eV": 31.63}, "error_in_%": {"He and Kr at 400 eV": 4.1, "He_GW and Kr_GW at 900 eV": -8.6}}, {"distance_Å": 1.0, "all_electrons_eV": 25.4, "VASP_eV": {"He and Kr at 400 eV": 26.63, "He_GW and Kr_GW at 900 eV": 24.03}, "error_in_%": {"He and Kr at 400 eV": 4.8, "He_GW and Kr_GW at 900 eV": -5.4}}, {"distance_Å": 1.1, "all_electrons_eV": 18.79, "VASP_eV": {"He and Kr at 400 eV": 19.58, "He_GW and Kr_GW at 900 eV": 18.36}, "error_in_%": {"He and Kr at 400 eV": 4.2, "He_GW and Kr_GW at 900 eV": -2.3}}, {"distance_Å": 1.2, "all_electrons_eV": 13.89, "VASP_eV": {"He and Kr at 400 eV": 14.33, "He_GW and Kr_GW at 900 eV": 13.88}, "error_in_%": {"He and Kr at 400 eV": 3.2, "He_GW and Kr_GW at 900 eV": -0.1}}, {"distance_Å": 1.3, "all_electrons_eV": 10.23, "VASP_eV": {"He and Kr at 400 eV": 10.46, "He_GW and Kr_GW at 900 eV": 10.32}, "error_in_%": {"He and Kr at 400 eV": 2.2, "He_GW and Kr_GW at 900 eV": 0.8}}, {"distance_Å": 1.4, "all_electrons_eV": 7.487, "VASP_eV": {"He and Kr at 400 eV": 7.607, "He_GW and Kr_GW at 900 eV": 7.556}, "error_in_%": {"He and Kr at 400 eV": 1.6, "He_GW and Kr_GW at 900 eV": 0.9}}, {"distance_Å": 1.5, "all_electrons_eV": 5.438, "VASP_eV": {"He and Kr at 400 eV": 5.503, "He_GW and Kr_GW at 900 eV": 5.473}, "error_in_%": {"He and Kr at 400 eV": 1.2, "He_GW and Kr_GW at 900 eV": 0.6}}, {"distance_Å": 1.6, "all_electrons_eV": 3.922, "VASP_eV": {"He and Kr at 400 eV": 3.955, "He_GW and Kr_GW at 900 eV": 3.937}, "error_in_%": {"He and Kr at 400 eV": 0.8, "He_GW and Kr_GW at 900 eV": 0.4}}]}, "notes_on_the_results": {"doubts": ["At 0.9 Å a coupled-cluster amplitude is over 0.25, so one determinant describes the pair poorly, and MP2 and CCSD(T) are less sure there."]}, "run_times": ["a free atom's levels in PySCF, in r²SCAN and then Hartree–Fock, to choose its frozen core, 2 runs (1 atoms): 2 to 3 s each on 16 vCPUs (AMD EPYC, Intel Xeon).", "all-electron runs of a free atom in PySCF: a search of its configurations in r²SCAN, and then LDA, PBE0, ωB97M-V, Hartree–Fock, MP2 and CCSD(T), 2 runs (1 atoms): 6 to 46 s each on 16 vCPUs (AMD EPYC).", "all-electron runs of the pair at each distance in PySCF: a search of its configurations in r²SCAN, and then LDA, PBE0, ωB97M-V, Hartree–Fock, MP2 and CCSD(T) (2 atoms): 1,482 s on 16 vCPUs (AMD EPYC).", "a search of the pair's configurations, in all-electron Hartree–Fock in PySCF (2 atoms): 83 s on 16 vCPUs (AMD EPYC).", "all-electron r²SCAN single points without spin in PySCF, of the pair and its atoms (2 atoms): 21 s on 16 vCPUs (AMD EPYC)."]}